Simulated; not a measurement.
{"what": "The passage of one Bi atom through monolayer 1H-WS₂ with one W vacancy.", "series": ["Metals through monolayer 1H-WS₂ with one W vacancy (the metal changes)", "Bi through openings in monolayer 1H-WS₂ (the opening changes)", "Bi through sheets with one metal vacancy (the sheet changes)"], "method": "Plane-wave PAW DFT in our DFT code, with a smooth cutoff about 330 eV, Gaussian smearing of 0.01 eV, a dipole correction and a search for lower electronic states at each minimum and top. Structures, and every value that names no other method, are from r²SCAN+rVV10 on Γ alone, at its own lattice constant. The values of HSE06+rVV10, rev-vdW-DF2, RPBE are single points at those structures, and not their own minima or saddles. HSE06's rVV10 has our DFT code's own fitted damping. RPBE has no dispersion. Each value under energies includes the change that r²SCAN+rVV10 gave on a Γ-centred 3×3 k-mesh. The periodic cell is neutral, with one guest, and the sheet free-standing, with no substrate, metal film or field. Energies are static, with no zero-point or thermal terms, and with collinear spin and no spin–orbit coupling.", "search": "The learned potential PET-MAD-S 1.6 proposed the structures: it dropped the atom on up to ten spots of each face (or of one, where they're alike) and put it at 16 random places in the sheet, all within 2.4 Å of the defect's middle, and relaxed 2 ways through, of which 1 had its minima relaxed in DFT. The minima and tops given here were then relaxed in r²SCAN+rVV10, with every atom free and the cell fixed, the tops by a climbing elastic band. The atom was also dropped into the widest channel in r²SCAN+rVV10 itself. The path is the lowest over all those hops, which may be joined through copies by symmetry. Hops that looked far lower than the highest weren't climbed. No path was tried on which the atom stays behind in place of one of the sheet's, so a lower route may exist.", "lab_check": "The barriers are unchecked, as we found no measured one for a metal's passage through a known opening. Against related measurements, mostly on supported sheets or bulk crystals, r²SCAN+rVV10 missed two of our marks. Taking a top under the free atom's energy plus 0.3 eV as passable, it gave 4 of 5 reported outcomes (3 of them inferred with DFT's help), but not the only one that was blocked, Au at bilayer silica. For K on graphene it gave a binding 46% (0.46 eV) stronger, and a height just over 7% lower, than those on graphite, against marks of 25% and 7%. It met our marks on 6 bond lengths in graphene's holes (1.2% off on average; 4 are EXAFS fits of N-doped carbon powders) and on adatoms' sites and magnetism (5 of 6 right, but not Co's site).", "known_errors": "The search can miss a lower path or minimum. A second one, with other random starts and twice the effort, moved 5 of 58 random cases' barriers by over 0.1 eV: one down by 0.4 eV (53%), and four up by 8 to 14%. Another learned potential led DFT to a barrier over 0.1 eV lower in 2 of 27 (by 4 to 5%), and to such a deeper minimum in 1 of 28 (by 7% of its binding). Cells about twice as large moved 10 barriers by 0.05 eV on average (1.5% of their mean, but 45% of the smallest), and their binding energies by up to 7%, though the cases that depend most on the k-mesh weren't among them. In 4 cases VASP, on the same structures, differed by up to 0.02 eV in the barrier (at most 8%) and up to 0.13 eV in the binding energy (29% of that one).", "definitions": "A minimum counts if the guest has pulled none of the sheet's atoms from its place and lies within 3.2 Å of the defect's axis, or else only where no other was found. A landing is the lowest such one that an atom dropped from that side relaxed into, which can lie within the sheet, or at which the proposed paths stopped at over 2.1 Å from the middle on that side, if the way from there has the same top. A barrier is the path's top over that landing, so it leaves out the energy to get away again afterwards. The binding energy is the free atom's and the empty sheet's, less that of the deepest minimum that counts, which needn't lie on the path. A height is over the sheet's middle plane, as that lies about the atom. The solid metal is rhombohedral Bi.", "empty_sheet": {"cell": "W26S54", "unstrained_lattice_constant_A": 3.17, "faces_are_alike": true, "widest_straight_channel_radius_to_the_nuclei_A": 1.91, "cell_moment_muB": {"r²SCAN+rVV10": 0.0, "HSE06+rVV10": 0.0, "rev-vdW-DF2": 0.0, "RPBE": 0.0}, "highest_filled_and_lowest_empty_level_from_the_upper_vacuum_eV": {"r²SCAN+rVV10": [-5.85, -5.22], "HSE06+rVV10": [-6.18, -5.13]}, "about": "This is the lowest form that was found from starts near the plain cut. One whose atoms have hopped to other sites could be lower.", "largest_move_as_the_opening_relaxed_A": 0.09}, "free_atom_moment_muB": {"r²SCAN+rVV10": 3.0, "HSE06+rVV10": 3.0, "rev-vdW-DF2": 3.0, "RPBE": 3.0}, "outcome": "A trap lies on the path, out of which the atom has to climb about 2.2 eV in r²SCAN+rVV10, more than the barrier from above. In r²SCAN+rVV10 the opening holds the atom 2.6 eV more tightly than the perfect sheet does, so getting away costs more than passing.", "energies": {"barrier_from_above_eV": {"r²SCAN+rVV10": 1.56, "HSE06+rVV10": 1.42, "rev-vdW-DF2": 1.41, "RPBE": 1.59}, "binding_energy_eV": {"r²SCAN+rVV10": 2.9, "HSE06+rVV10": 3.88, "rev-vdW-DF2": 3.02, "RPBE": 1.83}, "top_over_the_free_atom_eV": {"r²SCAN+rVV10": -0.76, "HSE06+rVV10": -1.46, "rev-vdW-DF2": -0.98, "RPBE": 0.09}, "top_over_the_deepest_minimum_eV": {"r²SCAN+rVV10": 2.14, "HSE06+rVV10": 2.42, "rev-vdW-DF2": 2.05, "RPBE": 1.93}, "deepest_minimum_over_the_solid_metal_eV": {"r²SCAN+rVV10": -0.35}, "top_over_the_solid_metal_eV": {"r²SCAN+rVV10": 1.79}, "deepest_minimum_over_an_adatom_on_the_perfect_sheet_eV": {"r²SCAN+rVV10": -2.62, "HSE06+rVV10": -3.56, "rev-vdW-DF2": -2.7, "RPBE": -1.91}, "top_over_an_adatom_on_the_perfect_sheet_eV": {"r²SCAN+rVV10": -0.49, "HSE06+rVV10": -1.14, "rev-vdW-DF2": -0.65, "RPBE": 0.02}}, "agreement": {"barrier_from_above": "The 4 functionals span 0.18 eV (12% of r²SCAN+rVV10's value), and agree on the sign.", "binding_energy": "The 4 functionals span 2.05 eV (71% of r²SCAN+rVV10's value), and agree on the sign.", "top_over_the_free_atom": "The 4 functionals span 1.55 eV (204% of r²SCAN+rVV10's value), and differ in sign."}, "landing_from_above": {"height_A": 2.77, "nearest_neighbours_A": {"S": [2.5, 2.5, 2.5]}, "guest_hirshfeld_moment_muB": 0.09, "guest_bader_charge_e": 1.17, "largest_move_of_a_sheet_atom_A": 0.41, "cell_moment_muB": {"r²SCAN+rVV10": 3.0, "HSE06+rVV10": 3.0, "rev-vdW-DF2": 3.0, "RPBE": 3.0}, "highest_filled_and_lowest_empty_level_from_the_upper_vacuum_eV": {"r²SCAN+rVV10": [-4.99, -4.46], "HSE06+rVV10": [-5.25, -4.31]}}, "deepest_minimum": {"height_A": -0.0, "nearest_neighbours_A": {"S": [2.63, 2.63, 2.63, 2.63, 2.71, 2.71], "W": [3.21, 3.21, 3.33, 3.33, 3.4, 3.4]}, "guest_hirshfeld_moment_muB": 0.03, "guest_bader_charge_e": 1.28, "largest_move_of_a_sheet_atom_A": 0.22, "cell_moment_muB": {"r²SCAN+rVV10": 1.0, "HSE06+rVV10": 1.0, "rev-vdW-DF2": 1.0, "RPBE": 1.0}, "highest_filled_and_lowest_empty_level_from_the_upper_vacuum_eV": {"r²SCAN+rVV10": [-5.6, -5.28], "HSE06+rVV10": [-5.82, -5.18]}}, "top_of_the_path": {"height_A": 1.7, "nearest_neighbours_A": {"S": [2.52, 2.52, 2.52]}, "guest_hirshfeld_moment_muB": 0.53, "guest_bader_charge_e": 1.0, "largest_move_of_a_sheet_atom_A": 0.71, "cell_moment_muB": {"r²SCAN+rVV10": 3.0, "HSE06+rVV10": 3.0, "rev-vdW-DF2": 3.0, "RPBE": 3.0}, "highest_filled_and_lowest_empty_level_from_the_upper_vacuum_eV": {"r²SCAN+rVV10": [-5.16, -4.84], "HSE06+rVV10": [-5.38, -4.7]}, "energy_of_bending_the_sheet_alone_eV": 2.11}, "path": {"about": "From above to below, in r²SCAN+rVV10, without the finer mesh. Energies count from the landing from above, and the images' include the smearing's entropy.", "steps": [{"minimum_eV": 0.0, "height_A": 2.77, "nearest_neighbours_A": {"S": [2.5, 2.5, 2.5]}}, {"hop": "climbed", "top_eV": 1.62, "images_height_A": [2.77, 2.29, 1.7, 0.77, 0.31, -0.0], "images_eV": [0.0, 0.6, 1.62, 0.17, -0.41, -0.57], "images_cell_moment_muB": [3.0, 3.0, 3.0, 1.0, 1.0, 1.0]}, {"minimum_eV": -0.57, "height_A": -0.0, "nearest_neighbours_A": {"S": [2.63, 2.63, 2.63, 2.63, 2.71, 2.71], "W": [3.21, 3.21, 3.33, 3.33, 3.4, 3.4]}}, {"hop": "a copy of another by symmetry", "top_eV": 1.62, "images_height_A": [0.0, -0.31, -0.77, -1.7, -2.29, -2.77], "images_eV": [-0.57, -0.41, 0.17, 1.62, 0.6, 0.0], "images_cell_moment_muB": [1.0, 1.0, 1.0, 3.0, 3.0, 3.0]}, {"minimum_eV": 0.0, "height_A": -2.77, "nearest_neighbours_A": {"S": [2.5, 2.5, 2.5]}}], "crosses_this_far_from_the_axis_A": 0.1}, "structures": {"about": "Cartesian positions in Å, from r²SCAN+rVV10, of the guest and of 24 of the sheet's atoms about its way.", "cell": [[14.265, 8.236, 0.0], [-14.265, 8.236, 0.0], [0.0, 0.0, 17.0]], "empty": ["W 3.18 -0.07 0.00", "S 4.80 -0.94 -1.56", "S -3.12 1.80 1.54", "S -3.12 1.80 -1.54", "S 1.66 -0.96 1.56", "S 1.66 -0.96 -1.56", "W -1.53 2.79 0.00", "S 0.00 1.92 1.56", "S 0.00 1.91 -1.56", "S -1.59 4.62 -1.56", "W 1.53 2.79 0.00", "S 3.12 1.80 1.54", "S 3.12 1.80 -1.54", "S 1.59 4.62 -1.56", "W -1.65 -2.72 0.00", "S 0.00 -3.61 1.54", "S 0.00 -3.61 -1.54", "W 1.65 -2.72 0.00", "S 3.21 -3.69 1.56", "S 3.21 -3.69 -1.56", "S -3.21 -3.69 1.56", "W -3.18 -0.07 0.00", "S -1.66 -0.96 1.56", "S -1.66 -0.96 -1.56"], "landing_from_above": ["Bi 0.00 0.00 2.94", "W 3.23 -0.01 0.06", "S 4.75 -0.92 -1.57", "S -3.19 1.84 1.59", "S -3.12 1.80 -1.52", "S 1.94 -1.12 1.82", "S 1.53 -0.89 -1.31", "W -1.60 2.81 0.06", "S 0.00 2.24 1.82", "S 0.00 1.77 -1.31", "S -1.58 4.57 -1.57", "W 1.60 2.81 0.06", "S 3.20 1.84 1.59", "S 3.12 1.80 -1.52", "S 1.58 4.57 -1.57", "W -1.63 -2.79 0.06", "S 0.00 -3.69 1.59", "S 0.00 -3.61 -1.52", "W 1.63 -2.79 0.06", "S 3.24 -3.74 1.56", "S 3.17 -3.65 -1.57", "S -3.24 -3.74 1.56", "W -3.23 -0.01 0.06", "S -1.94 -1.12 1.82", "S -1.53 -0.89 -1.31"], "deepest_minimum": ["Bi 0.08 0.05 0.00", "W 3.29 -0.02 0.00", "S 4.84 -0.95 -1.57", "S -3.14 1.81 1.53", "S -3.14 1.81 -1.53", "S 1.83 -1.08 1.61", "S 1.83 -1.09 -1.61", "W -1.60 2.92 0.00", "S -0.02 2.12 1.61", "S -0.02 2.13 -1.61", "S -1.61 4.71 -1.58", "W 1.63 2.86 0.00", "S 3.17 1.83 1.55", "S 3.17 1.83 -1.55", "S 1.60 4.67 -1.57", "W -1.72 -2.84 0.00", "S 0.00 -3.63 1.53", "S 0.00 -3.63 -1.53", "W 1.73 -2.84 0.00", "S 3.27 -3.74 1.58", "S 3.27 -3.74 -1.58", "S -3.27 -3.73 1.58", "W -3.32 -0.07 0.00", "S -1.82 -1.05 1.59", "S -1.82 -1.05 -1.59"], "top_of_the_path": ["Bi 0.00 0.00 1.95", "W 3.29 -0.06 0.12", "S 4.75 -0.92 -1.56", "S -3.20 1.85 1.63", "S -3.08 1.78 -1.45", "S 2.18 -1.26 1.93", "S 1.57 -0.90 -1.21", "W -1.59 2.88 0.12", "S 0.00 2.52 1.93", "S 0.00 1.81 -1.21", "S -1.57 4.58 -1.56", "W 1.59 2.88 0.12", "S 3.20 1.85 1.63", "S 3.08 1.78 -1.45", "S 1.57 4.58 -1.56", "W -1.70 -2.82 0.12", "S 0.00 -3.69 1.63", "S 0.00 -3.56 -1.45", "W 1.70 -2.82 0.12", "S 3.32 -3.81 1.57", "S 3.17 -3.65 -1.56", "S -3.32 -3.81 1.57", "W -3.29 -0.06 0.12", "S -2.18 -1.26 1.93", "S -1.57 -0.90 -1.21"]}, "run_times": ["relaxation with r²SCAN+rVV10 in our DFT code (3 atoms): 5 s on 8 vCPUs (AMD EPYC).", "starting structures, relaxed by the learned potential PET-MAD-S 1.6 (80 atoms): 46 s on 4 vCPUs (AMD EPYC).", "r²SCAN+rVV10 relaxations in our DFT code, with searches for lower electronic states, 25 runs (80 to 81 atoms): 65 to 489 s each on 16 vCPUs (AMD EPYC, Intel Xeon).", "a search for resting places and paths, by the learned potential PET-MAD-S 1.6 (81 atoms): 364 s on 8 vCPUs (AMD EPYC).", "r²SCAN+rVV10 climbing elastic band in our DFT code, with a search for lower electronic states at its top (81 atoms): 916 s on 16 vCPUs (Intel Xeon).", "single points in our DFT code, with searches for lower electronic states, by r²SCAN+rVV10, rev-vdW-DF2, RPBE, 5 runs (1 to 81 atoms): 45 to 1,333 s each on 16 vCPUs (AMD EPYC, Intel Xeon).", "HSE06+rVV10 single point in our DFT code, started from r²SCAN+rVV10's, with searches for lower electronic states, 5 runs (1 to 81 atoms): 12 to 43 s each on one H200.", "single points in our DFT code, with searches for lower electronic states, by r²SCAN+rVV10 (80 atoms): 163 s on 16 vCPUs (Intel Xeon).", "r²SCAN+rVV10 relaxation of the solid metal in our DFT code (2 atoms): 10 s on 8 vCPUs (AMD EPYC)."]}